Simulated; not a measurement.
{"formula": "YAuAl4", "space_group": "Cmcm", "property": "optical response and colour of a metal", "method": {"name": "r²SCAN", "program": "dft", "known_error": "In our tests on 21 metals, its reflectance near 633 nm missed the measured one by 4 percentage points in the median, but by 19 to 28 in copper, TiN and AuAl₂, and in an earlier test by 38 in VN."}, "notes": ["The spectrum is that of independent particles, without local fields or spin–orbit coupling. The free electrons' damping isn't calculated, but taken as 0.1 eV. The transitions between bands are smeared by 0.1 eV, and their lifetimes, which would smooth peaks and dips, are left out.", "A reflectance is a flat surface's at normal incidence, and the colour is that of its mirror reflection in daylight. They and ε are means over polarisations. The film is free-standing and has that mean ε, and the sunlight is AM1.5G. The sphere is far smaller than the wavelength, and a value for a range is a mean over photon energy. The dip is the lowest clear local minimum from 390 to 750 nm, and its place is only rough.", "The lowest plasmon is taken as the first energy at which ε₁ rises through zero with an ε₂ under 2, or under 5 if that zero is sharp. The strongest peak of energy loss can lie far higher. Over 8 eV ε₁ often grazes zero, so the plasmon can be many eV wide, and another zero could have counted. Its energy hasn't been tested against measurement."], "structure": {"cell": {"a": 4.185, "b": 15.737, "c": 6.826}, "sites": [["Y", "4c", 0, 0.3872, 0.25], ["Au", "4c", 0, 0.7313, 0.25], ["Al", "4a", 0, 0, 0], ["Al", "4c", 0, 0.571, 0.25], ["Al", "8f", 0, 0.1758, 0.0538]], "relaxed_in": "r²SCAN", "starting_structure": "a calculated one from the Alexandria database"}, "values": {"unscreened_plasma_energy_of_free_electrons_eV": 3.99, "least_unscreened_plasma_energy_over_polarisations_eV": 3.93, "polarisation_of_plasmon_and_onset": "none, as they are those of the mean ε", "lowest_plasmon_eV": 14.74, "interband_onset_eV": null, "reflectance_percent": {"450 nm": 62, "550 nm": 61, "633 nm": 62, "650 nm": 61}, "permittivity_at_633_nm": {"ε1": -1.4, "ε2": 32}, "dip_in_reflectance": {"wavelength_nm": 720, "reflectance_percent": 59}, "interband_ε2": {"0.5 eV": 63, "0.75 eV": 58, "1 eV": 50, "1.25 eV": 41, "1.5 eV": 31, "2 eV": 31, "3 eV": 20, "5 eV": 6.4}, "plasmonic_quality_−ε1/ε2_at_633_nm": 0.05, "colour_CIELAB": {"L*": 83, "a*": 1, "b*": -1, "C*": 1}, "sunlight_absorbed_by_an_opaque_piece_percent": 36, "daylight_through_a_10_nm_film_percent": 15, "width_of_hyperbolic_range_eV": 0.0, "absorption_of_a_small_sphere_in_water_um2_per_um3": {"400 to 700 nm": 10, "700 to 1350 nm": 4.0}, "mean_interband_ε2_from_800_to_2500_nm": 48}, "ground_state": {"method": "r²SCAN", "program": "dft", "energy_above_hull_meV_per_atom": 72, "magnetic_order": "none"}, "notes_on_the_results": {"notes": ["The free electrons' plasma energy is 3.99 eV (4.0 along a, 4.0 along b and 3.9 along c). The mean ε₁ first rises through zero at 0.68 eV, but with an ε₂ of 63 that is too damped to count as a plasmon. The lowest zero that is sharp, or has little loss, is the plasmon at 14.74 eV.", "The mean ε₂ of the transitions between bands is already over 1 at 0.3 eV, the lowest energy that is looked at, so no onset is given. A clear window, in which it stays under 1 just above the plasmon, is looked for only where the plasmon lies under 5 eV.", "At 633 nm, by axis, ε is −5.2 + 27i along a, 6.4 + 28i along b and −5.6 + 40i along c. Depending on the polarisation, it reflects 62% along a, 56% along b and 66% along c, a contrast of 10 points.", "The absorption of a small sphere of it in water has no strong, clear peak between 0.5 and 5 eV, but rises to 68 μm² per μm³ by 5 eV. The sphere's plasmon needs ε₁ near −3.5 and a small ε₂.", "From 1.41 eV to 2.34 eV, ε₁ is negative for one polarisation and positive for another, and that is the widest of several such stretches. But to count as hyperbolic it has to be larger in size than ε₂ in both, and no such range is 0.05 eV wide. Within that stretch it comes nearest at 2.00 eV, where ε is −5.1 + 26i along a, 6.2 + 29i along b and −7.9 + 38i along c."]}, "run_times": {"this_property": ["r²SCAN single point with independent-particle optics (12 atoms, 360 k-points, 180-point k-mesh for the optics, 120 bands, k·p interpolation between the k-points): 90 s on 4 vCPUs (Intel Xeon)."]}}